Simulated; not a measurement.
{"formula": "Li2PdI6", "space_group": "P-31m", "property": "one free layer's structure and bands, and the energy to peel it off the crystal", "method": {"name": "r²SCAN+rVV10, with HSE06 for the gap that is marked so", "program": "dft", "known_error": "In our tests its exfoliation energies lay within the wide scatter of measurements for three crystals and 35% under the one measurement for a fourth, the gaps of 11 monolayers were on average a fifth narrower than tunnelling spectra give on a substrate (which itself narrows them), and the ionisation energies of three dichalcogenides were within 0.15 eV of the usual values on a substrate, so that with the narrow gaps their affinities came out 0.4 to 0.6 eV too large, while wide-gap BN's ionisation energy was 1.5 eV too small. Those tests were all without HSE06."}, "notes": ["Here k is in the reciprocal vectors of the layer's cell.", "The layer's other figures leave out spin–orbit coupling.", "The shortest contact between the crystal's layers is I–I.", "The layer was relaxed with about 14 Å of vacuum between its images, keeping its symmetry, and wasn't tested for distortions or unstable vibrations. Its cell is converged to about 0.3% by its stress, with any steps made between relaxations in fixed cells.", "The space group and the ground state are the bulk crystal's, as are the sizes of the errors in the later notes, though their warnings about the method hold for the layer too.", "The remaining notes are on the crystal's structure and ground state.", "With spin–orbit coupling a gap in r²SCAN+rVV10 is usually too narrow, so it needn't be nearer the real one than the gap without."], "caution": "Some of these results are doubtful; see the notes after them.", "structure": {"free_layer": {"layer_group_in_its_standard_setting": "p-31m", "cell": {"a": 7.035, "b": 7.035, "gamma": 120.0}, "columns": ["element", "x", "y", "height_Å"], "atoms": [["Li", 0.3333, 0.6667, 0.0], ["Li", 0.6667, 0.3333, 0.0], ["Pd", 0.0, 0.0, 0.0], ["I", 0.0, 0.3101, -1.595], ["I", 0.3101, 0.0, -1.595], ["I", 0.6899, 0.6899, -1.595], ["I", 0.0, 0.6899, 1.595], ["I", 0.3101, 0.3101, 1.595], ["I", 0.6899, 0.0, 1.595]], "relaxed_in": "r²SCAN+rVV10"}, "bulk_crystal": {"cell": {"a": 7.014, "c": 6.828}, "sites": [["Li", "2c", "1/3", "2/3", 0], ["Pd", "1a", 0, 0, 0], ["I", "6k", 0.3119, 0, 0.2336]], "relaxed_in": "r²SCAN+rVV10", "starting_structure": "a calculated one from the Alexandria database"}}, "values": {"exfoliation_energy_meV_per_Å2": 11.8, "exfoliation_energy_meV_per_atom": 56, "exfoliation_energy_from_a_better_stacking_meV_per_Å2": 14.3, "layer_band_gap_eV": 0.91, "layer_gap_is_direct": false, "layer_least_direct_gap_eV": 1.05, "layer_valence_top_at": "Γ", "layer_conduction_bottom_at": "a point near k = (0.19, 0.16)", "layer_band_gap_hse06_eV": 1.39, "layer_band_gap_with_spin_orbit_eV": 0.61, "layer_ionisation_energy_eV": 6.39, "layer_electron_affinity_eV": 5.48, "layer_magnetic_order": "none", "layer_thickness_between_outermost_nuclei_Å": 3.19, "layer_strain_when_freed_percent": 0.3, "layer_spacing_in_the_crystal_Å": 6.83, "shortest_contact_between_layers_Å": 4.24}, "ground_state": {"method": "r²SCAN+rVV10", "program": "dft", "energy_above_hull_meV_per_atom": 19, "magnetic_order": "none"}, "notes_on_the_results": {"notes": ["By an estimate from runs of rigid layers, the crystal would gain 2.5 meV/Å² by sliding its layers to another stacking.", "Where the edges lie is less sure than the gap, since other valleys may come close.", "In HSE06, by the DFT code, at the same positions and without spin–orbit coupling, the layer's gap is 1.39 eV, indirect by 0.16 eV. The crystal's gap in HSE06 is 1.20 eV.", "In the DFT code's r²SCAN+rVV10, the layer's gap is 0.61 eV with spin–orbit coupling and 0.91 eV without.", "The remaining notes are on the crystal's structure and ground state.", "In our tests on compounds of Rh, Ir, Pd, Pt or Au with oxygen or a halogen, so narrow a gap in r²SCAN+rVV10 was typically 45 to 65% narrower than HSE06's, which may itself be too wide."]}, "run_times": {"this_property": ["r²SCAN+rVV10 single point, 9 runs (9 atoms): from 9 s to 48 s (both of those: 150 k-points) on 4 vCPUs, summing to 2.8 min.", "r²SCAN+rVV10 single point, 2 runs (9 atoms, 150 k-points): 9 to 11 s each on 16 vCPUs (Intel Xeon).", "r²SCAN+rVV10 relaxation in a fixed cell, 3 runs (9 atoms, 25 k-points, cell with vacuum, 4 steps): 6 to 10 s each on 16 vCPUs (Intel Xeon), summing to 24 s.", "r²SCAN+rVV10 single point with band energies, 6 runs (9 atoms, 25 k-points, cell with vacuum): from 12 s (bands at 36 k-points) to 32 s (bands at 89 k-points) on 16 vCPUs (Intel Xeon), summing to 2.0 min.", "HSE06 single point with band energies (9 atoms, 32 k-points, bands at 6 k-points, cell with vacuum): 58 s on 32 vCPUs (Intel Xeon).", "HSE06 single point with band energies (9 atoms, 4×4×4 k-mesh, bands at 2 k-points): 39 s on 16 vCPUs (Intel Xeon).", "HSE06 single point (9 atoms, 32 k-points, cell with vacuum): 14 s on 32 vCPUs (AMD EPYC).", "HSE06 single point (9 atoms, 4×4×4 k-mesh): 25 s on 16 vCPUs (Intel Xeon).", "r²SCAN+rVV10+SOC single point with band energies, 2 runs (9 atoms, 32 k-points, cell with vacuum): 21 s (bands at 11 k-points) and 29 s (with a search for the band edges over many further k-points) on 16 vCPUs (Intel Xeon).", "Together these used 2.1 vCPU-hours."]}}